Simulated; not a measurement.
{"formula": "KCa4(BO3)3", "space_group": "Ama2", "property": "point defect", "of": {"defect": "F on O's site", "site": ["O", "4b", 0.25, 0.0342, 0.586]}, "method": {"name": "HSE06 supercell at one k-point, with the atoms held where r²SCAN left them after a search in PBEsol, and corrected for its size", "program": "VASP 6.6.1, with our DFT code for the band gap and the permittivities, and pydefect 0.10.1 for the correction"}, "notes": ["Only the nearest neighbours are listed, so longer bonds may be left out.", "The remaining notes are on the crystal's structure and ground state.", "The gap in r²SCAN is typically 20 to 30% too narrow, by our tests."], "caution": "Some of these results are doubtful; see the notes after them.", "values": {"host_band_gap_eV": 6.49, "stable_charges": [1, -1], "transition_levels": [{"charges": "+1/-1", "above_valence_band_eV": 5.16, "below_conduction_band_eV": 1.33}]}, "structure": {"cell": {"a": 10.602, "b": 11.477, "c": 6.508}, "sites": [["K", "4b", 0.25, 0.0812, 0.0005], ["Ca", "4a", 0, 0, 0.469], ["Ca", "4b", 0.25, 0.3468, 0.2413], ["Ca", "8c", 0.0288, 0.2866, 0.6102], ["B", "4a", 0, 0, 0.8963], ["B", "4b", 0.25, 0.1211, 0.4438], ["B", "4b", 0.25, 0.3267, 0.8184], ["O", "4a", 0, 0, 0.1063], ["O", "4b", 0.25, 0.0342, 0.586], ["O", "4b", 0.25, 0.3523, 0.6134], ["O", "8c", 0.0264, 0.3983, 0.2909], ["O", "8c", 0.1376, 0.1657, 0.3636], ["O", "8c", 0.1379, 0.3087, 0.924]], "relaxed_in": "r²SCAN", "starting_structure": "a measured one from the Crystallography Open Database"}, "ground_state": {"method": "r²SCAN", "program": "our DFT code", "energy_above_hull_meV_per_atom": 0, "magnetic_order": "none"}, "notes_on_the_results": {"notes": ["Charges from +1 to −1 were calculated, in a supercell of 102 atoms whose images lie 10.6 Å apart. There, at one mean-value k-point, away from Γ, VASP relaxed twelve defect structures with PBEsol, and then, with r²SCAN, the best at each charge that the defect held. A relaxation stops, often at its first step in the second functional, once it is predicted to gain under 4 meV more in the first or 8 meV in the second, and that gain is counted. One that runs out of steps may have up to 50 meV left. The size correction (after Kumagai and Oba) uses a static permittivity of 9 to 25 by axis. Of three sites it is on the one that is lowest at a charge of +1, by 0.45 and 0.63 eV in PBEsol. Its other charges were started only there, and on another site its levels may differ. Of the six sites that O has, only three were calculated.", "VASP then ran HSE06 on three of the defect's structures and on the perfect cell, with the atoms held. Those are the states that were stable in r²SCAN or might become so, and the hybrid hasn't tested any other charge. The valence-band top is the perfect cell's highest level, moved by r²SCAN's step from its k-point to the true top, and the gap of 6.5 eV is HSE06's by our DFT code.", "As the Fermi level rises through the gap, the defect's charge goes from +1 to −1. (+1/−1) lies 5.16 eV above the valence-band top and 1.33 eV below the conduction-band bottom. It takes more than one electron at once (negative U), and there the charge 0 lies 0.36 eV higher.", "Counting from the valence-band top, the study from r²SCAN's energies, in the same gap, has (+1/−1) at 5.06 eV.", "At a charge of +1, it has 1 B at 1.45 Å, where O had 1 B at 1.36 Å. At a charge of −1, it has 1 B at 1.83 Å, 1 Ca at 2.32 Å and 1 K at 2.45 Å, where O had 1 B at 1.36 Å and 1 Ca at 2.38 Å, and lies 0.5 Å off the site, and 2 B atoms have moved 0.7 to 0.9 Å off their sites.", "HSE06 often makes so wide a gap too narrow, by a few tenths of an eV or, in the widest, by over 2 eV, so levels may lie further from one edge or both than is given, and one just inside the true gap may be missed."], "on_the_method": {"known_error": "Twenty donors' levels were 0.13 eV from measured ones on average, but the eight deeper than 0.1 eV were 0.3 off and the worst 1.2."}}, "run_times": {"this_property": ["Our DFT code, r²SCAN single point (34 atoms, 24 k-points): 20 s on 4 vCPUs (AMD EPYC).", "Our DFT code, HSE06 single point with band energies (34 atoms, 18 k-points, bands at 3 k-points): 2.5 min on 16 vCPUs (AMD EPYC).", "Our DFT code, r²SCAN single point with band energies (34 atoms, 75 k-points, bands at 4 k-points): 12 s on 16 vCPUs (AMD EPYC).", "Our DFT code, r²SCAN DFPT Γ-point phonons, permittivity and Born charges with their ground state (34 atoms, 24 k-points, further k-points of its own for the field's response): 1.7 min on 16 vCPUs (AMD EPYC).", "pydefect, finite-size charge corrections, 13 runs: 2 to 3 s each on 4 vCPUs, summing to 34 s.", "Its runs, timed or not, include those on the perfect crystal, and the semilocal search for the defect's structures."]}}